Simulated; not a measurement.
{"formula": "La12GeSi6", "space_group": "Im-3", "property": "magnetic ground state among collinear orders", "method": {"name": "r²SCAN", "program": "dft", "known_error": "On metals with no moment on V to Ni or in an f shell in our tests, it told rightly whether a magnet has a net moment or is an antiferromagnet in 4 of 7, gave moments to 7 of 18 that have no magnetic order, and made weak magnets' moments several times too large. Its competing phases and elements may have used any of our builds. Put on one zero, their energies agreed within 0.13 meV per atom in nine of ten, but about one magnetic run in fifty ended in another state."}, "values": {"magnetic_order": "none", "kind_of_order_is_decided_in_this_method": true, "net_moment_μB_per_formula_unit": 0.0}, "structure": {"cell": {"a": 10.445}, "sites": [["La", "24g", 0, 0.1885, 0.2949], ["Ge", "2a", 0, 0, 0], ["Si", "12e", 0.112, 0, 0.5]], "relaxed_in": "r²SCAN", "starting_structure": "a calculated one from the Alexandria database"}, "ground_state": {"method": "r²SCAN", "program": "dft", "energy_above_hull_meV_per_atom": 88}, "notes_on_the_results": {"notes": ["No lower state came from starting with parallel spins. The first, coarse run had moments, which died in the relaxation."]}}